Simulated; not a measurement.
{"formula": "LaCuSnSeS2", "space_group": "Cmcm", "property": "elastic stiffness", "method": {"name": "r²SCAN, from the stresses under small strains with the atoms relaxed, at 0 K", "program": "dft", "known_error": "In our tests of r²SCAN on semiconductors and insulators without moments, the bulk modulus was typically 6% from the measured one (167 crystals), and the shear modulus 4%, mostly too high (57)."}, "notes": ["The values leave out spin–orbit coupling.", "The remaining notes are on the crystal's structure and ground state.", "r²SCAN puts Cu's and Ag's filled d levels too high, so such a compound's gap is typically 0.6 to 1.1 eV too narrow, and can close."], "caution": "Some of these results are doubtful; see the notes after them.", "structure": {"cell": {"a": 4.042, "b": 12.997, "c": 11.193}, "sites": [["La", "4a", 0, 0, 0], ["Cu", "4c", 0, 0.4706, 0.25], ["Sn", "4c", 0, 0.7718, 0.25], ["Se", "4c", 0, 0.087, 0.25], ["S", "8f", 0, 0.3616, 0.0871]], "relaxed_in": "r²SCAN", "starting_structure": "a calculated one from the Open Quantum Materials Database"}, "values": {"bulk_modulus_GPa": null, "shear_modulus_GPa": null, "young_modulus_GPa": null, "poisson_ratio": null, "elastically_stable": null, "elastic_constants_GPa": null, "density_g_per_cm3": 5.24}, "ground_state": {"method": "r²SCAN", "program": "dft", "energy_above_hull_meV_per_atom": 127, "magnetic_order": "none"}, "notes_on_the_results": {"notes": ["A strain of about 1% moves atoms by up to 0.57 Å, and that cell ends about 18 meV per atom below the relaxed crystal. So the crystal is unstable, or only a small barrier keeps it from a lower structure, and there are no reliable elastic constants. Atoms of the site Sn move furthest, one of them roughly along a, under the strain ε₃ = +1%, ε₆ = −1.5% (x along a and y in the plane of a and b).", "A linear fit to the stresses all the same gives, in GPa, C₁₁ = 111, C₁₂ = 37.3, C₁₃ = 16.7, C₂₂ = 52.9, C₂₃ = 32.3, C₃₃ = 88.5, C₄₄ = 4.6, C₅₅ = 27.8, C₆₆ = 3.6 (atoms relaxed under strains of about 1%, x along a and y in the plane of a and b). Hill's mean of those gives a bulk modulus of 45.9 GPa and a shear modulus of 13.1 GPa. These numbers may be far off, and don't count as results.", "That fit includes the lower structure's stress, so its numbers aren't this crystal's."]}, "run_times": {"this_property": ["r²SCAN relaxation in a fixed cell for the elastic constants, 6 runs (12 atoms, 80 k-points): from 15 s (5 steps) to 58 s (8 steps) on 16 vCPUs (Intel Xeon), summing to 3.2 min."]}}